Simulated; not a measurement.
{"formula": "La3YAl2", "space_group": "Pmc2_1", "property": "orbital make-up of the electronic states", "method": {"name": "r²SCAN, with Löwdin's projections of the states", "program": "our DFT code", "known_error": "In our tests on 61 crystals, our DFT code and VASP agreed within 0.05 eV on a centre and 1 point on a share nine times in ten, but another choice of orbitals often changes a share by 10 to 60% of itself, and typically moves a centre by 0.1 eV, or by 0.3 for an early metal's d and 0.7 for a metal's p."}, "notes": ["Our DFT code projects the states on free atoms' orbitals, made orthogonal by Löwdin's method, and our own script averages over energy, so counts and shares are approximate.", "A shell's centre is the mean energy of the middle 80% of its filled states, over all its element's atoms, and its marks are the means around their 10% and 90% points. Its count includes its share of the bonds, so a formally empty shell has one too.", "Energies are from the Fermi level, and states are counted down to −12 eV, or −17 for La 5d, Y 4d and Al 3p. A shell may have gaps between its marks, so its centre is a mean and needn't be a level. Weight in a distant band can pull a mark far out, and the centre too.", "Densities of states are of both spins, and are converged to about 5%, except beside narrow peaks and in dips. Those at the Fermi level are averaged over about 0.1 eV, so beside a steep edge they take in its tail.", "The rest of the states lies in shells that aren't named, such as most elements' outer s, or in no orbital, as between the atoms. Most metals' empty p shells aren't projected on, so their neighbours' counts and shares take in part of that weight.", "The d shells of La and Y are wide enough to take in part of the neighbours' states, so their weight in the filled states and at the Fermi level can be too high.", "The f shell of La is empty in the free atom, so its count is mixed in from other states, and its weight in the filled states and at the Fermi level depends much on the projection."], "structure": {"cell": {"a": 5.294, "b": 9.922, "c": 6.835}, "sites": [["La", "2a", 0, 0.0505, 0], ["La", "2a", 0, 0.3308, 0.328], ["La", "2b", 0.5, 0.1747, 0.7275], ["Y", "2b", 0.5, 0.4504, 0.0425], ["Al", "2a", 0, 0.3569, 0.8162], ["Al", "2b", 0.5, 0.1525, 0.2375]], "relaxed_in": "r²SCAN", "starting_structure": "a calculated one from the Alexandria database"}, "values": {"filled_shells": {"La 5d": {"electrons_per_atom": 2.3, "centre_eV": -1.44, "lower_mark_eV": -4.1, "upper_mark_eV": -0.2}, "La 4f": {"electrons_per_atom": 0.1, "centre_eV": -0.87, "lower_mark_eV": -2.6, "upper_mark_eV": -0.1}, "Y 4d": {"electrons_per_atom": 1.9, "centre_eV": -1.35, "lower_mark_eV": -3.8, "upper_mark_eV": -0.2}, "Al 3p": {"electrons_per_atom": 2.1, "centre_eV": -1.41, "lower_mark_eV": -2.5, "upper_mark_eV": -0.5}}, "states_at_the_fermi_level_per_eV_per_atom": 0.96, "mean_states_per_eV_per_atom_in_ranges_from_the_fermi_level": {"−1.5 to 0 eV": 0.95, "−0.3 to 0 eV": 0.93, "0 to 0.3 eV": 0.92, "0 to 1.5 eV": 1.23}, "shares_at_the_fermi_level_percent": {"La 5d": 55, "Y 4d": 16, "Al 3p": 14, "La 4f": 6, "the rest": 9}, "states_at_the_fermi_level_per_eV_per_atom_of_its_element": {"La 5d": 1.05, "La 4f": 0.12, "Y 4d": 0.92, "Al 3p": 0.4}}, "ground_state": {"method": "r²SCAN", "program": "our DFT code", "energy_above_hull_meV_per_atom": 29, "magnetic_order": "none"}, "notes_on_the_results": {"notes": ["Within 1.5 eV of the Fermi level the density of states, per eV and atom and averaged over about 0.1 eV, is highest (1.65) at the upper end of that range. Within 1.5 eV of the Fermi level it is lowest (0.47) at −0.40 eV."]}, "run_times": {"this_property": ["Our DFT code, r²SCAN single point with density of states (12 atoms, 140 k-points, 910-point k-mesh for the density of states): 76 s on 16 vCPUs (AMD EPYC)."]}}